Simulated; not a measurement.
{"property": "formation energy and charge levels of a defect in a 2D semiconductor or insulator", "host": "monolayer InSe (GaSe type)", "formula": "InSe", "defect": "Cd on a site of In beside a vacancy on a site of Se", "symbol": "Cd_In–v_Se", "series": ["Atoms on a site of In, beside a vacancy on a site of Se, in monolayer InSe, with what is put in changing", "Monolayers with Cd on the site of a cation beside a vacancy on the site of an anion, with the host changing"], "method": "Plane-wave PAW DFT in our DFT code, on a free-standing monolayer that repeats only in its plane, with no symmetry and no vibrations. r²SCAN+rVV10 made 62 rough relaxations in a cell of 36 sites at one k-point, from different sites, remade bonds, random moves and net spins, and from the lowest neutral shapes among 120 relaxations in a learned potential. The search had no starts from the learned potential PET-MAD. In 3,051 other cases its starts gave a neutral form over 0.1 eV (4% of a typical gap) below the other first starts' in 1.0%, and such a form of another defect in 2.4%. That test covered only neutral states. r²SCAN+rVV10 relaxed the lowest few at each charge in the main cell of 144 sites at Γ, and HSE06, which has no dispersion here, relaxed the lowest few of those, and each charge's shape at the next. r²SCAN+rVV10 also tried HSE06's lowest. rev-vdW-DF2 relaxed only r²SCAN+rVV10's lowest, or failing that HSE06's. Each of these three functionals has its own lattice, which is held. Forces were brought under 0.025 eV/Å. The charges from −2 to +2 were tried. The screened hybrid is a single point on HSE06's structure. It is r²SCAN with a share of exact exchange that follows the sheet's calculated screening, from 14% at short range to 100% at long range. Spin–orbit coupling is only in the values that name it, which are single points with any moment along the normal. Each listed charge's lowest state in the main cell was tested by our DFT code's search for lower electronic states. A charged cell is corrected to a lone defect by our own form of the dielectric-slab correction (after Komsa and others, Phys. Rev. X 4, 031044), with r²SCAN+rVV10's static polarisabilities and the far atoms' potentials.", "lab_check_and_known_error": "This kind missed its lab check for levels, sites and ionisation energies, and passed it for the type of doping. The levels were measured by tunnelling in Mo and W dichalcogenides on substrates, while these sheets are free, and are themselves uncertain by 0.1 to 0.35 eV. With spin–orbit shifts added, HSE06's one-electron levels missed 21 measured depths by 0.30 eV on average (14% of the gap, against a mark of 10%), mostly by being shallower, and ordered 87% of clearly different pairs rightly. Its charge transition levels missed 12 by 0.29 eV (15%), the screened hybrid's by 0.27 (14%), and both ordered only 55% rightly. HSE06 had the measured type of doping in 24 of 26 cases, and the site, shape or spin in 10 of 14, some of them measured on thicker crystals, and two hosts' ionisation energies missed by 3% on average. Before doubtful measurements were set aside those were 25 of 29, 10 of 15 and, for three hosts, 6%. No formation energy was checked against a measurement. In r²SCAN+rVV10, and mostly in Mo and W dichalcogenides, a cell about twice as large moved formation energies and levels by 0.02 eV on average (under 1% of the mean energy or gap), though a shallow carrier's can move by 0.2. In that functional VASP repeated 49 formation energies to 0.02 eV on average (0.7% of their mean size), and 99 levels to under 0.01 eV (0.3% of the gap). In 59 cases from across this kind, a search with three times the starts found an HSE06 state that was over 0.1 eV lower (4% of a typical gap) at 10 of 195 charges, by up to 0.85 eV, though at none in a Mo or W dichalcogenide.", "definitions": "A defect counts as named while its guests stay near their sites and no other atom leaves its own by most of a bond. Other defects of the same atoms, such as swaps, weren't searched in full. Charge transition levels are thermodynamic, between the lowest shapes and spins found at each charge, and include the weakly screened energy of charging a sheet in vacuum. Of the band gaps, only the screened hybrid's and G₀W₀'s have that energy too, so a level just beyond another method's edge (a negative depth) can be inside a free sheet's gap. The screened hybrid's depths can be a few tenths of an eV too large, as its gap is mostly wider than G₀W₀'s and lacks spin–orbit coupling. A substrate or a dielectric would narrow the gap, and make donors and acceptors shallower. A carrier spreads over the cell if its mean weight on the outer half of the atoms is over 60% of that on all. A charge that is only such a carrier isn't counted, and a method that doesn't hold a charge has no value for its levels. A defect that is positive at mid-gap acts as a donor, and one that is negative as an acceptor, while a neutral one may still be a deep trap. There two charges are given where a level lies within 0.1 eV, and a neutral defect's spread carrier counts as given up. The screening length is 2π times the in-plane polarisability. One-electron levels are Kohn–Sham eigenvalues above that method's valence band, aligned by the far atoms with no charge correction. They're among the ten bands on either side of the last filled one, less those that spread over the cell. Without spin or spin–orbit coupling each holds two electrons. HSE06's solid reservoirs have r²SCAN+rVV10's cells, which are scaled to its own minimum unless they hold layers, chains or molecules. In a limit that is rich in one of the host's elements, the monolayer sets the other's, and no further compound is considered. A method in which the monolayer is unstable against its elements has no such limits. Heights count from the bent sheet, and nearest atoms are in Å from the defect's middle, with z along the normal. Moments are Hirshfeld's. A small v is a vacancy.", "notes": ["At the charge +2, r²SCAN+rVV10 didn't hold a further hole at the defect.", "In r²SCAN+rVV10 the level to the charge -2 lies well inside the conduction band, and isn't listed."], "host_values": {"lattice_constants_Å": {"HSE06": [4.039], "r²SCAN+rVV10": [4.007], "rev-vdW-DF2": [4.049]}, "bonds_in_HSE06_Å": {"In–Se": [2.65], "In–In": [2.8]}, "band_gap_eV": {"HSE06": 2.27, "screened hybrid": 3.18, "r²SCAN+rVV10": 2.07, "rev-vdW-DF2": 1.46, "r²SCAN+rVV10 with spin–orbit coupling": 2.05, "G₀W₀ from r²SCAN, on HSE06's structure": 3.02}, "valence_band_from_the_vacuum_eV": {"HSE06": -6.43, "screened hybrid": -6.95, "r²SCAN+rVV10": -6.27, "rev-vdW-DF2": -6.16, "r²SCAN+rVV10 with spin–orbit coupling": -6.24}, "static_screening_length_in_r²SCAN+rVV10_Å": 40.1, "carriers_trapped_by_the_perfect_sheet": {"about": "In the same cells and methods, the sheet with no defect was searched for a pair of holes or of electrons that traps itself, from joined atoms and broken bonds, and in HSE06 for a single carrier, from a few distortions. A positive depth means that they are lower trapped than in the band, and a negative one that the state is metastable. No barrier to trapping was calculated, and none of this was checked against a measurement.", "states": [{"carriers": "a hole", "structure_in_HSE06": "No bond is made or broken. The largest moment is 0.09 μB, on Se.", "transition": "(+1/0)", "above_the_valence_band_eV": {"HSE06": -0.24, "screened hybrid": 0.2}}, {"carriers": "two holes", "structure_in_HSE06": "One In lies 1.09 Å outwards from a site of In, with 3 Se at 2.52 Å. One In lies 1.09 Å outwards from a site of In, with 3 Se at 2.52 Å. Those two sites are 2.80 Å apart, one above the other.", "transition": "(+2/0)", "above_the_valence_band_eV": {"HSE06": -0.41, "screened hybrid": -0.05, "r²SCAN+rVV10": -0.74}}]}, "formation_energy_eV_per_formula_unit": {"HSE06": -1.29, "r²SCAN+rVV10": -1.2, "rev-vdW-DF2": -0.89}}, "formation_energy_when_neutral_eV": {"from hcp Cd, solid In (I4/mmm) and solid Se (P3_121)": {"HSE06": 2.92, "r²SCAN+rVV10": 2.96, "rev-vdW-DF2": 2.42}, "on the two limits": "They are lower bounds, since a guest's own compounds with the host's elements may form first, which can raise them by several eV.", "In-rich, with Cd from hcp Cd": {"HSE06": 1.62, "r²SCAN+rVV10": 1.77, "rev-vdW-DF2": 1.53}, "Se-rich, with Cd from hcp Cd": {"HSE06": 1.62, "r²SCAN+rVV10": 1.77, "rev-vdW-DF2": 1.53}}, "energy_to_part_it_into_its_two_neutral_defects_eV": {"HSE06": 0.61, "r²SCAN+rVV10": 0.52, "rev-vdW-DF2": 0.48}, "charge_with_the_Fermi_level_at_mid_gap": {"HSE06": "0", "screened hybrid": "0 or -1", "r²SCAN+rVV10": "0 or -1", "rev-vdW-DF2": "0"}, "charges_stable_within_the_gap": {"HSE06": [1, 0, -1], "screened hybrid": [1, 0, -1]}, "charge_transition_levels": [{"transition": "(+1/0)", "from_the_vacuum_eV": {"HSE06": -5.52, "screened hybrid": -5.65, "r²SCAN+rVV10": -5.73, "rev-vdW-DF2": -5.73, "r²SCAN+rVV10 with spin–orbit coupling": -5.73}, "above_the_valence_band_eV": {"HSE06": 0.91, "screened hybrid": 1.3, "r²SCAN+rVV10": 0.54, "rev-vdW-DF2": 0.43, "r²SCAN+rVV10 with spin–orbit coupling": 0.51}, "below_the_conduction_band_eV": {"HSE06": 1.35, "screened hybrid": 1.88, "r²SCAN+rVV10": 1.53, "rev-vdW-DF2": 1.03, "r²SCAN+rVV10 with spin–orbit coupling": 1.53}}, {"transition": "(0/-1)", "from_the_vacuum_eV": {"HSE06": -5.2, "screened hybrid": -5.26, "r²SCAN+rVV10": -5.26, "rev-vdW-DF2": -5.29, "r²SCAN+rVV10 with spin–orbit coupling": -5.26}, "above_the_valence_band_eV": {"HSE06": 1.23, "screened hybrid": 1.68, "r²SCAN+rVV10": 1.01, "rev-vdW-DF2": 0.87, "r²SCAN+rVV10 with spin–orbit coupling": 0.98}, "below_the_conduction_band_eV": {"HSE06": 1.03, "screened hybrid": 1.49, "r²SCAN+rVV10": 1.06, "rev-vdW-DF2": 0.59, "r²SCAN+rVV10 with spin–orbit coupling": 1.06}}], "agreement_of_the_methods": "HSE06, r²SCAN+rVV10 and rev-vdW-DF2 agree on the sign of the formation energy from the elements, and span 0.54 eV, or 18% of the largest. HSE06, screened hybrid, r²SCAN+rVV10 and rev-vdW-DF2 agree on its charge at mid-gap, though a level lies close to there. From the vacuum, the 4 functionals' (+1/0) levels span 0.21 eV, or 9% of HSE06's gap. From the vacuum, the 4 functionals' (0/-1) levels span 0.09 eV, or 4% of HSE06's gap.", "states": [{"charge": 1, "method": "HSE06", "net_spin_μB": 0, "structure": "One Cd lies 0.40 Å sideways from a site of In, with 2 Se at 2.63 Å and 1 In at 2.73 Å. A site of Se is empty, and around it In–In is 4.87 Å, against 4.04 Å in the perfect sheet. The two sites are 2.64 Å apart.", "Bader_charges_e": ["Cd +0.44"], "one_electron_levels_in_the_gap_eV": {"HSE06": ["1.80: empty, 68% on In, 26% on Se, 6% on Cd"], "r²SCAN+rVV10 with spin–orbit coupling": ["1.36 (×2): empty"]}, "charge_correction_eV": 0.67, "nearest_atoms": ["Cd 0.00 -1.37 1.33", "Se 2.08 -2.14 2.74", "Se -2.08 -2.14 2.74", "In 0.00 -0.97 -1.37", "In -2.43 2.74 1.08", "In 2.43 2.74 1.08", "In 2.05 -4.45 1.45", "In -2.05 -4.45 1.45", "Se -2.01 4.82 2.58", "Se 2.01 4.82 2.58", "In 4.01 -1.02 1.38", "In -4.01 -1.02 1.38", "Se -4.02 1.38 2.60", "Se 4.02 1.38 2.60"]}, {"charge": 0, "method": "HSE06", "net_spin_μB": 1, "structure": "One Cd lies 0.07 Å inwards and 0.25 Å sideways from a site of In, with 2 Se at 2.64 Å and 1 In at 2.74 Å. A site of Se is empty, and around it In–In is 3.52 Å, against 4.04 Å in the perfect sheet. The two sites are 2.64 Å apart.", "largest_moments_μB": ["In 0.23", "In 0.22", "In 0.08", "In 0.08"], "Bader_charges_e": ["Cd +0.43"], "one_electron_levels_in_the_gap_eV": {"HSE06": ["0.04 (×2): up, filled, 66% on Se, 33% on In", "0.56: up, filled, 59% on In, 37% on Se", "0.03: down, filled, 66% on Se, 33% on In", "0.06: down, filled, 64% on Se, 30% on In, 6% on Cd", "1.31: down, empty, 63% on In, 32% on Se"], "r²SCAN+rVV10 with spin–orbit coupling": ["0.03 (×3): filled", "0.06: filled", "0.39: filled", "0.88: empty"]}, "nearest_atoms": ["Cd 0.00 -1.29 1.28", "In 1.76 2.45 1.22", "In -1.77 2.45 1.22", "Se 2.03 -2.21 2.70", "Se -2.03 -2.21 2.70", "In 0.00 -1.00 -1.45", "In 2.02 -4.52 1.43", "In -2.02 -4.52 1.42", "Se 3.81 1.32 2.52", "Se -3.82 1.32 2.52", "Se 1.97 4.73 2.56", "Se -1.97 4.74 2.57", "In -3.97 -1.07 1.37", "In 3.97 -1.07 1.38"]}, {"charge": -1, "method": "HSE06", "net_spin_μB": 0, "structure": "One Cd lies 0.10 Å inwards and 0.16 Å sideways from a site of In, with 2 Se at 2.66 Å and 1 In at 2.75 Å. A site of Se is empty, and around it In–In is 3.03 Å, against 4.04 Å in the perfect sheet. The two sites are 2.65 Å apart. Of the host's atoms, these have drawn together: In–In from 4.04 to 3.03 Å.", "Bader_charges_e": ["Cd +0.43"], "one_electron_levels_in_the_gap_eV": {"HSE06": ["0.13 (×2): filled, 64% on Se, 32% on In", "0.66: filled, 57% on In, 40% on Se"], "r²SCAN+rVV10 with spin–orbit coupling": ["0.12 (×2): filled", "0.16 (×2): filled", "0.57 (×2): filled"]}, "charge_correction_eV": 0.67, "nearest_atoms": ["Cd 0.00 -1.25 1.27", "In -1.52 2.30 1.35", "In 1.52 2.30 1.35", "Se 2.01 -2.25 2.69", "Se -2.01 -2.25 2.69", "In 0.00 -0.97 -1.47", "Se -3.76 1.27 2.54", "Se 3.76 1.27 2.54", "In 2.01 -4.54 1.42", "In -2.01 -4.54 1.42", "In 3.95 -1.09 1.37", "In -3.95 -1.09 1.37", "Se -1.95 4.68 2.57", "Se 1.95 4.68 2.57"]}], "run_times": ["r²SCAN+rVV10 single point in our DFT code (36 atoms): 12 s on 4 vCPUs (AMD EPYC).", "r²SCAN+rVV10 rough relaxations of the search, up to eight in turn, in our DFT code, 15 runs (35 atoms): 55 to 1,242 s each on 4 vCPUs (AMD EPYC 9755).", "relaxations with a learned potential, and not DFT (35 atoms): 2 s on one shared H100.", "r²SCAN+rVV10 single point in our DFT code, 5 runs (143 to 144 atoms): 79 to 364 s each on 16 vCPUs (AMD EPYC, AMD EPYC 9755, Intel Xeon 6975P-C).", "r²SCAN+rVV10 relaxation in our DFT code, 7 runs (143 atoms): 239 to 880 s each on 16 vCPUs (AMD EPYC 9755).", "HSE06 single point in our DFT code (144 atoms): 15 s on one H200.", "HSE06 relaxation in our DFT code, 7 runs (143 atoms): 18 to 34 s each on one H100.", "HSE06 search for a lower electronic state in our DFT code, 3 runs (143 atoms): 51 to 65 s each on one H100.", "r²SCAN+rVV10 search for a lower electronic state in our DFT code, 2 runs (143 atoms): 567 to 884 s each on 16 vCPUs (AMD EPYC 9755).", "screened hybrid single point in our DFT code (144 atoms): 53 s on one H200.", "screened hybrid single point with a search for a lower electronic state in our DFT code, 3 runs (143 atoms): 76 to 155 s each on one H100.", "rev-vdW-DF2 single point in our DFT code (144 atoms): 48 s on 16 vCPUs (AMD EPYC).", "rev-vdW-DF2 relaxation with a search for a lower electronic state in our DFT code, 3 runs (143 atoms): 185 to 501 s each on 16 vCPUs (AMD EPYC 9755, Intel Xeon 6975P-C).", "r²SCAN+rVV10 spin–orbit single point in our DFT code (144 atoms): 18 s on one H200.", "r²SCAN+rVV10 spin–orbit single point with a search for a lower electronic state in our DFT code, 3 runs (143 atoms): 17 to 57 s each on one H100.", "r²SCAN+rVV10 search for a lower electronic state in our DFT code, in which at least one calculation stopped for want of memory (143 atoms): 431 s on 16 vCPUs (AMD EPYC 9755).", "r²SCAN+rVV10 search for a lower electronic state in our DFT code (143 atoms): 20 s on one H100."]}